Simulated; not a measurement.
{"formula": "Y3ZrO6", "space_group": "R-3", "property": "surface energy and band edges", "of": {"face": "(0 1 -1 2)", "termination": "YO2, with Y at 0.34 Å beneath it as cut"}, "method": {"name": "r²SCAN on a slab, with HSE06 for the band edges that are marked so", "program": "dft", "known_error": "In our tests on ten faces, ionisation energies were on average 0.4 eV off in HSE06 and 0.8 in r²SCAN, and up to 1.1 and 1.7 too low (MgO), and seven faces' affinities 0.3 and 0.4 eV off on average, and up to 0.9 and 1.2; the surface energy is untested."}, "notes": ["The band edges are the crystal's own, and leave out the face's states in the gap.", "The cut breaks 15.9 Y–O (2.23 to 2.36 Å) bonds per nm², for the two new faces together.", "The slab is bare and stoichiometric. A learned potential (PET-OMat) chose its cut and starting positions, from which r²SCAN relaxed it, with its middle held. A reconstruction may have been missed."], "caution": "Some of these results are doubtful; see the notes after them.", "values": {"surface_energy_J_per_m2": null, "ionisation_energy_eV": 3.38, "electron_affinity_eV": 3.19, "ionisation_energy_hse06_eV": 3.54, "electron_affinity_hse06_eV": 3.09, "filled_surface_states_above_valence_top_eV": 0.2, "tensile_surface_stress_averaged_over_directions_N_per_m": 0.0, "outer_atoms_move_out_from_slab_middle_A": {"O": {"least": -0.12, "greatest": 0.09}, "Y": 0.27}}, "structure": {"cell": {"a": 9.476, "c": 11.17}, "sites": [["Y", "18f", 0.0368, 0.256, 0.2166], ["Zr", "3a", 0, 0, 0], ["Zr", "3b", 0, 0, 0.5], ["O", "18f", 0.0289, 0.2278, 0.4151], ["O", "18f", 0.032, 0.1871, 0.8849]], "relaxed_in": "r²SCAN", "starting_structure": "a calculated one from the Alexandria database", "slab": {"atoms": 100, "thickness_A": 23.1, "surface_cell": {"a": 6.62, "b": 9.48, "gamma": 90.0}}}, "ground_state": {"method": "r²SCAN", "program": "dft", "energy_above_hull_meV_per_atom": 88, "magnetic_order": "none"}, "notes_on_the_results": {"notes": ["Relaxed in a learned potential, the crystal would itself distort in this face's cell. That may have lowered the surface energy by up to 0.13 J/m², so it isn't given as a value. The slab's free planes may have distorted too, so its other values are less sure.", "Another cut of this face, which the learned potential puts about as low or lower, wasn't calculated to the end or failed a check.", "The remaining notes are on the crystal's structure and ground state.", "In r²SCAN, a gap as narrow as this crystal's is often half the real one, or less."]}, "run_times": {"this_property": ["The learned potential PET-OMat, first guess at the structure, which DFT may not use (20 atoms): 12 s on 4 vCPUs (AMD EPYC).", "The learned potential PET-OMat, screening and relaxations of candidate slabs, 4 runs (at most 128 atoms): from 87 s (1 face) to 6.4 min (14 faces) on 16 vCPUs (Intel Xeon), summing to 12 min.", "r²SCAN relaxation in a fixed cell, 10 runs (cell with vacuum): from 88 s (60 atoms, 24 k-points, 6 steps) to 9.1 min (100 atoms, 24 k-points, 9 steps) on 16 vCPUs, summing to 37 min.", "r²SCAN single point, 21 runs: from 13 s (60 atoms, 6 k-points, cell with vacuum) to 10 min (100 atoms, 54 k-points, cell with vacuum) on 16 vCPUs, summing to 60 min.", "r²SCAN single point, 2 runs (20 atoms, 120 k-points): 36 to 39 s each on 4 vCPUs (Intel Xeon).", "HSE06 single point with band energies (20 atoms, 54 k-points, bands at 2 k-points): 30 s on 16 vCPUs (Intel Xeon).", "r²SCAN single point with band energies, 2 runs (20 atoms, bands at 1 k-point): 12 s (54 k-points) and 12 s (81 k-points) on 4 vCPUs (AMD EPYC).", "r²SCAN single point with band energies, 2 runs (bands at 17 k-points, cell with vacuum): 2.1 min (120 atoms, 10 k-points) and 2.2 min (100 atoms, 15 k-points) on 16 vCPUs.", "HSE06 single point, 4 runs (cell with vacuum): from 3.3 min (60 atoms, 6 k-points) to 10 min (80 atoms, 6 k-points) on 16 vCPUs (Intel Xeon), summing to 28 min.", "Together these used 38 vCPU-hours.", "These runs were for 5 cuts of its faces together."]}}